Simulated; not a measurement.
{"formula": "CeBrCl3", "space_group": "C2/m", "property": "band gap", "method": {"name": "HSE06, without phonons or spin–orbit coupling, but for the values that name the coupling", "program": "dft", "known_error": "In our three tests on gaps that end in an empty f level, HSE06 without spin–orbit coupling lay 0 to 1.1 eV above the measured optical gap."}, "notes": ["The change that spin–orbit coupling makes to the gap is from HSE06 made self-consistent with it.", "Coordinates of k are in the reciprocal axes of the conventional cell."], "values": {"band_gap_eV": 1.73, "gap_type": "indirect", "valence_top_at": "Γ", "conduction_bottom_at": "zone-boundary point k = (1, 0, 0)", "least_direct_gap_eV": 1.79, "least_direct_gap_at": "Γ", "band_gap_with_spin_orbit_eV": 1.58, "gap_type_with_spin_orbit": "indirect, but nearly direct", "conduction_bottom_with_spin_orbit_at": "near k = (0.67, 0, −0.33)", "least_direct_gap_with_spin_orbit_eV": 1.6}, "structure": {"cell": {"a": 11.384, "b": 8.323, "c": 7.538, "beta": 131.14}, "sites": [["Ce", "4i", 0.2417, 0, 0.1123], ["Br", "4i", 0.4415, 0, 0.6565], ["Cl", "4i", 0.0634, 0, 0.259], ["Cl", "8j", 0.2342, 0.19, 0.7853]], "relaxed_in": "r²SCAN+rVV10", "starting_structure": "a calculated one from the Alexandria database"}, "ground_state": {"method": "r²SCAN+rVV10", "program": "dft", "energy_above_hull_meV_per_atom": 49, "band_gap_eV": 0.84, "magnetic_order": "none"}, "run_times": {"this_property": ["HSE06 single point with band energies, 2 runs (10 atoms): 63 s (3×3×3 k-mesh, bands at 5 k-points) and 3.6 min (60 k-points, bands at 4 k-points) on 16 vCPUs (Intel Xeon).", "r²SCAN+SOC single point with band energies (10 atoms, 45 k-points, with a search for the band edges over many further k-points): 27 s on 16 vCPUs (Intel Xeon).", "HSE06+SOC single point with band energies (10 atoms, 3×3×3 k-mesh, bands at 2 k-points): 4.5 min on 16 vCPUs (Intel Xeon).", "r²SCAN single point, 2 runs (10 atoms): 6 s (32 k-points) and 17 s (180 k-points) on 4 vCPUs (Intel Xeon).", "r²SCAN single point with band energies (10 atoms, 100 k-points, bands at 139 k-points): 12 s on 16 vCPUs (Intel Xeon).", "r²SCAN single point with band energies (10 atoms, 100 k-points, bands at 10 k-points): 18 s on 4 vCPUs (Intel Xeon).", "Together these used 2.7 vCPU-hours."]}}